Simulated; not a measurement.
{"formula": "Ge4Se3S", "space_group": "P-1", "property": "surface energy and band edges", "of": {"face": "(-1 1 2)", "termination": "2 Se, with Se at 0.30 Å beneath it as cut"}, "method": {"name": "r²SCAN+rVV10 on a slab, with HSE06 for the band edges that are marked so", "program": "dft", "known_error": "In our tests on ten faces, ionisation energies were on average 0.4 eV off in HSE06 and 0.8 in r²SCAN, and up to 1.1 and 1.7 too low (MgO), and seven faces' affinities 0.3 and 0.4 eV off on average, and up to 0.9 and 1.2; the surface energy is untested."}, "notes": ["Layers, chains or molecules can stay where the learned potential left them, with forces under the limit, so the outer atoms' moves are unsure.", "The cut breaks 3.8 Ge–Se (2.56 Å) bonds per nm², for the two new faces together.", "The slab is bare and stoichiometric. A learned potential (PET-OMat) chose its cut and starting positions, from which r²SCAN+rVV10 relaxed it, with its middle held. A reconstruction may have been missed.", "The remaining notes are on the crystal's structure and ground state.", "The gap in r²SCAN+rVV10 is typically 20 to 30% too narrow, by our tests."], "values": {"surface_energy_J_per_m2": 0.38, "ionisation_energy_eV": 5.31, "electron_affinity_eV": 4.2, "ionisation_energy_hse06_eV": 5.44, "electron_affinity_hse06_eV": 3.99, "gap_at_face_eV": 1.11, "tensile_surface_stress_averaged_over_directions_N_per_m": 0.2, "outer_atoms_move_out_from_slab_middle_A": {"Se": 0.07}}, "structure": {"cell": {"a": 5.877, "b": 5.877, "c": 11.481, "alpha": 101.78, "beta": 102.24, "gamma": 100.62}, "sites": [["Ge", "2i", 0.1279, 0.2457, 0.1247], ["Ge", "2i", 0.2415, 0.6162, 0.6207], ["Ge", "2i", 0.244, 0.8698, 0.3799], ["Ge", "2i", 0.3624, 0.255, 0.8678], ["Se", "2i", 0.2074, 0.6968, 0.1511], ["Se", "2i", 0.2975, 0.8065, 0.8499], ["Se", "2i", 0.3034, 0.2988, 0.3547], ["S", "2i", 0.1889, 0.2113, 0.6501]], "relaxed_in": "r²SCAN+rVV10", "starting_structure": "an ordered model of a disordered alloy, made by putting other elements into a structure from the Materials Project or the Crystallography Open Database and relaxing it with the learned potential PET-OMat", "slab": {"atoms": 80, "thickness_A": 17.4, "surface_cell": {"a": 7.51, "b": 14.58, "gamma": 104.9}}}, "ground_state": {"method": "r²SCAN+rVV10", "program": "dft", "energy_above_hull_meV_per_atom": 31, "magnetic_order": "none"}, "notes_on_the_results": {"notes": ["Relaxing forms new Ge–S bonds of 2.61 Å."]}, "run_times": {"this_property": ["The learned potential PET-OMat, first guess at the structure, which DFT may not use (16 atoms): 11 s on 4 vCPUs (AMD EPYC).", "The learned potential PET-OMat, screening and relaxations of candidate slabs, 3 runs (at most 128 atoms): from 83 s (1 face) to 6.5 min (17 faces) on 16 vCPUs (AMD EPYC), summing to 10 min.", "r²SCAN+rVV10 relaxation in a fixed cell (16 atoms, 9 k-points, cell with vacuum, 5 steps): 3 s on one H100 GPU.", "r²SCAN+rVV10 relaxation in a fixed cell, 7 runs (cell with vacuum): from 8 s (16 atoms, 9 k-points, 6 steps) to 1.8 min (80 atoms, 6 k-points, 7 steps) on 16 vCPUs (AMD EPYC), summing to 5.5 min.", "r²SCAN+rVV10 single point, 6 runs (16 atoms): from 11 s (42 k-points) to 29 s (16 k-points, cell with vacuum) on 4 vCPUs, summing to 99 s.", "r²SCAN+rVV10 single point, 8 runs: from 6 s (16 atoms, 42 k-points) to 42 s (80 atoms, 6 k-points, cell with vacuum) on 16 vCPUs (AMD EPYC), summing to 2.6 min.", "r²SCAN+rVV10 single point (48 atoms, 6 k-points, cell with vacuum): 4 s on one H100 GPU.", "r²SCAN+rVV10 single point with band energies, 5 runs: from 11 s (16 atoms, 60 k-points, bands at 1 k-point) to 2.6 min (80 atoms, 6 k-points, bands at 17 k-points, cell with vacuum) on 16 vCPUs (AMD EPYC), summing to 5.9 min.", "r²SCAN+rVV10 single point with band energies (16 atoms, 24 k-points, bands at 1 k-point): 12 s on 4 vCPUs (AMD EPYC).", "HSE06 single point with band energies (16 atoms, 60 k-points, bands at 6 k-points): 49 s on 32 vCPUs (AMD EPYC).", "HSE06 single point, 2 runs (16 atoms, 9 k-points, cell with vacuum): 3.1 to 3.5 min each on 16 vCPUs (AMD EPYC).", "HSE06 single point, 2 runs (48 atoms, 2 k-points, cell with vacuum): 15 to 17 min each on 32 vCPUs (Intel Xeon).", "Together these used 26 vCPU-hours and 7 s of an H100.", "These runs were for 4 cuts of its faces together."]}}